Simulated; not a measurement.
{"property": "binding energies and charge levels of a defect pair", "host": "quartz-type GeO₂", "formula": "GeO2", "space_group": "P3_121", "defect": "F on a site of O next to P on a site of Ge", "symbol": "F_O–P_Ge", "method": "The defects' values and the gaps are calculated by DFT, and not measured. The main ones are the hybrid HSE06's, with PBE0's and r²SCAN's beside them where those were obtained. The program is the DFT code, a plane-wave PAW code, at 420 eV, with one mean-value k-point in each supercell. In every functional the cell is held at r²SCAN's lattice, and the host's sites and the distances between them are r²SCAN's. At each charge r²SCAN relaxed many starts in the small cell (sites, bonds made or broken, spins and random moves), and the best of those in the main cell. HSE06 then relaxed the best few at the charges that might be stable, with further starts where a carrier might settle on one atom. PBE0, whose gap is wider, relaxed HSE06's lowest states again. Charged cells have Kumagai and Oba's correction (Phys. Rev. B 89, 195205), by our own code, with the static permittivity. Band edges are the perfect crystal's in the same functional, a hybrid's from a coarse mesh plus r²SCAN's change to a fine one, and they aren't shifted to the measured gap. A hybrid's band edges have the atoms where its own relaxed perfect supercell has them. As a check of the size, r²SCAN's lowest structures were relaxed again in the large cell. There is no spin–orbit coupling, dispersion term or vibrational energy. Each run's spin is collinear and fixed. Open shells with no net spin were tried only on dangling bonds in a covalent crystal, or where some moments had turned over by themselves. Holes on separate anions were mostly tried only with parallel spins, so their net spin is undecided.", "known_error": "Against 60 measured levels of pairs, most of them in Si and none a deep one in an oxide, this method's HSE06 missed by 0.09 eV on average and by at most 0.42, so close levels or spins may be in the wrong order, and 14 of the 60 came out metastable or at or beyond a band's edge. Against 18 measured binding energies HSE06 missed by 0.21 eV on average and by at most 0.74, nearly always binding too strongly. Other functionals' values weren't checked against measurements. Levels in wide-gap oxides and nitrides are probably less sure, since they move with the share of exact exchange. The large cell moved about 95% of r²SCAN's levels and bindings by 0.09 eV or less, though it tends to move a layered host's further. Searching 61 defects again, with three times the random moves, found a lower state in HSE06 for 5 of them, by 0.2 to 0.5 eV, and at 7 of 183 stable charges.", "definitions": "The two parts are nearest neighbours of their kinds of site, except where an atom has left its site and joins them, and an interstitial lies beside its partner or on an atom beside it. A binding energy is the separate parts' energy less the pair's, so it's positive where they attract. At a fixed charge the parts share it in the cheapest way that their counted states allow, which may leave a hole (h⁺) or an electron (e⁻) to the crystal. At a given Fermi level each has its own stable charge, and electrons come and go at that level. A neutral defect is the lowest of its neutral state and its charged ones with their carriers given to the crystal, at the band's edge or self-trapped. Each charge has the lowest sites, shape and spin that were found for it, so a level may join states on unlike sites. Levels are thermodynamic. Stable charges, structures and unlabelled values are HSE06's. A level at or just beyond an edge is of a localised state, and may lie inside the real gap, above all where HSE06's is too narrow. Another functional's values are for the same charges, from its own valence band, and may lie outside its own gap. They're left out where no such state was obtained in it, or its lowest isn't counted. A state isn't counted if a carrier has over 30% of its weight spread on the far half of the atoms, so shallow, hydrogen-like levels are missing, and such a donor or acceptor shows as charged across the gap. Nor is one in which the host breaks down at an extreme charge, by joining its anions with more holes than the parts bring or by further atoms leaving their sites, though most that have a milder charge's shape do count, as do most pairs with v_O at +2. Such states weren't searched in full. A state's energy is its cell's less the perfect cell's, with its electrons exchanged at the valence band's top and no reservoir for its atoms. Its nearest atoms are in Å from its middle. An atom's moment is the spin in its share of the cell, which can be a neighbour's dangling bond's. A small v is a vacancy.", "notes_with_values_in_HSE06_unless_they_name_another_method": ["Some of these results are doubtful; see the notes after them."], "band_gap_eV": {"HSE06": 5.55, "PBE0": 6.29, "r2SCAN": 4.22}, "binding_energies": {"at_fixed_charge": [{"reaction": "F_O(+1) + P_Ge(+1) → F_O–P_Ge(+2)", "binding_eV": {"HSE06": -0.55, "PBE0": -0.55, "r2SCAN": -0.54, "r2SCAN_in_the_large_cell": -0.59}}, {"reaction": "F_O(-1) + P_Ge(+1) → F_O–P_Ge(0)", "binding_eV": {"HSE06": 0.52, "PBE0": 0.52, "r2SCAN": 0.51, "r2SCAN_in_the_large_cell": 0.49}}], "by_fermi_level_in_HSE06": [{"fermi_level": "the host's own trapped hole's", "reaction": "F_O(+1) + P_Ge(+1) → F_O–P_Ge(+2)", "binding_eV": {"HSE06": -0.55}}, {"fermi_level": "mid-gap", "reaction": "F_O(+1) + P_Ge(+1) → F_O–P_Ge(+2)", "binding_eV": {"HSE06": -0.55}}, {"fermi_level": "the conduction band's bottom", "reaction": "F_O(-1) + P_Ge(-1) → F_O–P_Ge(0) + 2 e⁻", "binding_eV": {"HSE06": 0.14}}], "between_neutral_defects_in_HSE06": {"binding_eV": {"HSE06": 2.25}, "with_their_carriers_in_the_crystal": ["P_Ge(+1)"]}}, "stable_charges_in_HSE06": [2, 0], "charge_transition_levels": [{"transition": "(+2/0)", "above_valence_band_eV": {"HSE06": 3.73, "PBE0": 4.12, "r2SCAN": 2.77, "r2SCAN_in_the_large_cell": 2.75}, "below_conduction_band_in_HSE06_eV": 1.82}], "levels_of_metastable_charges_between": [{"transition": "(+2/+1)", "above_valence_band_eV": {"HSE06": 4.37, "r2SCAN": 3.36}, "below_conduction_band_in_HSE06_eV": 1.18}, {"transition": "(+1/0)", "above_valence_band_eV": {"HSE06": 3.09, "r2SCAN": 2.19}, "below_conduction_band_in_HSE06_eV": 2.46}], "parts_alone": {"F_O": {"stable_charges_in_HSE06": [1, -1], "charge_transition_levels": [{"transition": "(+1/-1)", "above_valence_band_eV": {"HSE06": 4.26, "PBE0": 4.66, "r2SCAN": 3.3, "r2SCAN_in_the_large_cell": 3.29}, "below_conduction_band_in_HSE06_eV": 1.29}], "levels_of_metastable_charges_between": [{"transition": "(+1/0)", "above_valence_band_eV": {"HSE06": 4.71, "PBE0": 5.11, "r2SCAN": 3.69, "r2SCAN_in_the_large_cell": 3.67}, "below_conduction_band_in_HSE06_eV": 0.84}, {"transition": "(0/-1)", "above_valence_band_eV": {"HSE06": 3.82, "PBE0": 4.21, "r2SCAN": 2.91, "r2SCAN_in_the_large_cell": 2.91}, "below_conduction_band_in_HSE06_eV": 1.73}]}, "P_Ge": {"stable_charges_in_HSE06": [1, -1], "charge_transition_levels": [{"transition": "(+1/-1)", "above_valence_band_eV": {"HSE06": 5.36, "PBE0": 5.75, "r2SCAN": 4.36, "r2SCAN_in_the_large_cell": 4.37}, "below_conduction_band_in_HSE06_eV": 0.19}], "levels_of_metastable_charges_between": [{"transition": "(0/-1)", "above_valence_band_eV": {"HSE06": 4.24, "r2SCAN": 3.3}, "below_conduction_band_in_HSE06_eV": 1.31}]}}, "states": [{"method": "HSE06", "charge": 2, "stable_for_fermi_levels_eV": [0.0, 3.73], "net_spin_μB": 0, "structure": "One F lies 0.45 Å from a 2-fold site of O, with 1 P at 1.52 Å and 4 O at 2.40 to 2.96 Å. One Ge lies between the sites, with 4 O at 1.70 to 1.92 Å. One P lies on a 4-fold site of Ge, with 3 O at 1.51 to 1.52 Å and 1 F at 1.52 Å. A 4-fold site of Ge is empty, 2.08 Å from the F, 1.30 Å from the Ge and 3.37 Å from the P.", "energy_eV": {"HSE06": 3291.026}, "of_which_Kumagai_Oba_correction_eV": 0.842, "nearest_atoms": ["F -0.49 0.47 0.87", "Ge 1.63 -0.52 -1.56", "P -1.91 0.19 1.35", "O -2.46 1.51 1.85", "O -1.86 -0.83 2.47", "O -2.61 -0.32 0.10", "O 2.56 -0.58 -0.14", "O 0.45 -1.76 -1.49", "O 0.85 0.92 -2.08", "O 2.99 -0.79 -2.89"]}, {"method": "HSE06", "charge": 1, "stable_for_fermi_levels_eV": null, "net_spin_μB": 1, "structure": "One F lies 0.45 Å from a 2-fold site of O, with 1 P at 1.51 Å and 6 O at 2.40 to 3.05 Å. One Ge lies between the sites, with 3 O at 1.76 to 1.79 Å. One P lies on a 4-fold site of Ge, with 1 F at 1.51 Å and 3 O at 1.52 Å. A 4-fold site of Ge is empty, 2.08 Å from the F, 1.07 Å from the Ge and 3.36 Å from the P. Its largest moments, in μB, are 0.48 on Ge, 0.13 on O and 0.11 on O.", "energy_eV": {"HSE06": 3295.393}, "of_which_Kumagai_Oba_correction_eV": 0.185}, {"method": "HSE06", "charge": 0, "stable_for_fermi_levels_eV": [3.73, 5.55], "net_spin_μB": 0, "structure": "One F lies between the sites, with 1 Ge at 1.86 Å. One P lies on a 4-fold site of Ge, with 4 O at 1.53 to 1.54 Å. A 2-fold site of O is empty, 1.50 Å from the F and 3.55 Å from the P. Those two atoms are 2.88 Å apart. Of the host's other atoms, these have drawn together: Ge–Ge from 3.16 to 2.48 Å.", "energy_eV": {"HSE06": 3298.484}, "of_which_Kumagai_Oba_correction_eV": 0, "nearest_atoms": ["F -0.17 -0.13 -0.95", "P -1.13 0.44 1.71", "Ge 1.35 0.42 -1.86", "Ge 2.31 -1.40 -0.48", "O -1.26 1.56 0.68", "O -1.65 -0.90 1.16", "O 0.33 0.23 2.15", "O -1.93 0.85 2.97"], "next_state_found": {"method": "HSE06", "higher_by_eV": {"HSE06": 0.08}, "net_spin_μB": 0, "structure": "One F lies between the sites, with 1 Ge at 1.83 Å. One P lies on a 4-fold site of Ge, with 4 O at 1.53 to 1.54 Å. A 2-fold site of O is empty, 1.27 Å from the F and 3.56 Å from the P. Those two atoms are 2.65 Å apart. Of the host's other atoms, these have drawn together: Ge–Ge from 3.16 to 2.49 Å."}}, {"method": "HSE06", "charge": -1, "stable_for_fermi_levels_eV": null, "net_spin_μB": 1, "structure": "One F lies between the sites, with 2 Ge at 1.83 to 2.39 Å and 1 O at 2.33 Å. One P lies on a 4-fold site of Ge, with 4 O at 1.51 to 1.55 Å. A 2-fold site of O is empty, 1.85 Å from the F and 3.67 Å from the P. Those two atoms are 2.66 Å apart. Its largest moments, in μB, are 0.29 on Ge and 0.28 on Ge.", "energy_eV": {"HSE06": 3304.667}, "of_which_Kumagai_Oba_correction_eV": 0.266}, {"method": "HSE06", "charge": -2, "stable_for_fermi_levels_eV": null, "net_spin_μB": 0, "structure": "One F lies between the sites, with 1 Ge at 1.79 Å and 1 O at 2.32 Å. One P lies on a 4-fold site of Ge, with 4 O at 1.50 to 1.55 Å. A 2-fold site of O is empty, 1.90 Å from the F and 3.64 Å from the P. Those two atoms are 2.66 Å apart.", "energy_eV": {"HSE06": 3310.781}, "of_which_Kumagai_Oba_correction_eV": 1.011}], "search": {"charges_tried": [-2, -1, 0, 1, 2], "r2SCAN_relaxations_in_the_small_cell": 278, "r2SCAN_relaxations_in_the_main_cell": 34, "HSE06_relaxations": 17}, "host_crystal": {"lattice": "relaxed in r²SCAN", "primitive_cell_Å": ["4.9865 0.0000 0.0000", "-2.4932 4.3184 0.0000", "0.0000 0.0000 5.6772"], "atoms_Å": ["Ge 2.2495 0.0000 1.8924", "Ge -1.1247 1.9481 3.7848", "Ge 1.3685 2.3703 0.0000", "O -1.2737 3.0090 2.4028", "O 0.5242 1.7109 4.2952", "O 0.7495 3.9169 0.5104", "O 3.2427 0.4015 3.2744", "O 1.2196 1.3094 1.3820", "O 3.0174 2.6075 5.1668"], "static_permittivity_in_r2SCAN_xx_yy_zz": [5.9, 5.9, 6.0], "supercells": {"small": {"atoms": 72, "nearest_image_Å": 10.3}, "main": {"atoms": 126, "nearest_image_Å": 12.4, "matrix": [[0, 1, -2], [2, -1, 0], [-3, -2, 0]], "k_point": [0.23, 0.353, -0.208]}, "large": {"atoms": 270, "nearest_image_Å": 16}}}, "notes_on_the_results": {"notes_with_values_in_HSE06_unless_they_name_another_method": ["F_O–P_Ge(0) has rearranged so that its parts' sites are 3.42 Å apart, against 1.74 Å for the nearest such sites, so its binding and levels aren't those of a plain pair on nearest sites. One on neighbouring sites was 0.01 eV higher.", "P_Ge(-1) has more of the host's atoms off their sites than at +1, so its further carriers may be held by the rearranged host as much as by the defect.", "In HSE06 the host traps a hole by itself, 0.04 eV from the band's edge, so a further one that a defect holds no more than 0.05 eV deeper isn't counted."]}, "run_times": ["search of many r²SCAN relaxations, four at a time, in the small cell, 9 runs (72 atoms): 852 to 2,566 s each on 16 vCPUs (AMD EPYC, Intel Xeon).", "r²SCAN relaxation, in the main cell, 35 runs: 32 to 247 s each on 8 vCPUs (AMD EPYC, Intel Xeon).", "HSE06 band edges, in the primitive cell (9 atoms): 16 s on 32 vCPUs (AMD EPYC).", "r²SCAN band edges, in the primitive cell, 2 runs (9 atoms): 5 to 15 s each on 32 vCPUs (AMD EPYC).", "HSE06 relaxation, in the main cell, 18 runs: 5 to 14 s each on one H100.", "r²SCAN relaxation, in the large cell, 3 runs: 4 to 6 s each on one H100.", "PBE0 relaxation, in the main cell, 3 runs: 5 to 6 s each on one H100.", "PBE0 band edges, in the primitive cell (9 atoms): 15 s on 32 vCPUs (AMD EPYC).", "HSE06 band edges, in the primitive cell (9 atoms): 63 s on 16 vCPUs (Intel Xeon).", "PBE0 band edges, in the primitive cell (9 atoms): 44 s on 16 vCPUs (Intel Xeon)."]}